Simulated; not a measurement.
{"formula": "BaAgCd2F8", "space_group": "P-1", "property": "refractive index and optical absorption", "method": {"name": "r²SCAN by independent particles, moved to HSE06's gap, without excitons, local fields, phonons or spin–orbit coupling", "program": "dft", "known_error": "We have no test on magnets, and in our tests on 54 other crystals with direct gaps over 1.2 eV, it missed the refractive index measured below the gap by 3% on average."}, "notes": ["The onsets share the error of HSE06's gap. We have no test on such magnets, and in our tests on 44 magnetic insulators of 3d metals HSE06 missed the measured gap by 0.7 eV on average.", "The remaining notes are on the crystal's structure and ground state.", "r²SCAN can choose the wrong magnetic order, or give one to a crystal that really has none."], "caution": "Some of these results are doubtful; see the notes after them.", "structure": {"cell": {"a": 4.231, "b": 5.597, "c": 7.819, "alpha": 90.08, "beta": 86.12, "gamma": 88.81}, "sites": [["Ag", "1a", 0, 0, 0], ["Ba", "1b", 0, 0, 0.5], ["Cd", "2i", 0.4532, 0.5062, 0.756], ["F", "2i", 0.0566, 0.3543, 0.2609], ["F", "2i", 0.1935, 0.1609, 0.7835], ["F", "2i", 0.3616, 0.7274, 1.0002], ["F", "2i", 0.4879, 0.7267, 0.5015]], "relaxed_in": "r²SCAN", "starting_structure": "a calculated one from the Alexandria database"}, "values": {"refractive_index_at_long_wavelengths": 1.61, "electronic_permittivity": 2.6, "refractive_index_at_589_nm": 1.64, "refractive_index_at_589_nm_by_polarisation": {"at 52° from a": 1.56, "at 40° from c": 1.66, "at 38° from b": 1.71}, "birefringence_at_long_wavelengths": 0.112, "birefringence_at_589_nm": 0.153, "abbe_number": 19, "onset_of_direct_absorption_at_1_per_μm_eV": 3.1, "onset_above_band_gap_eV": 0.06, "onset_of_direct_absorption_at_10_per_μm_eV": 3.1, "direct_absorption_at_589_nm_per_μm": 0, "efficiency_of_an_ideal_solar_cell_0.5_μm_thick_by_direct_absorption_percent": 0.6}, "ground_state": {"method": "r²SCAN", "program": "dft", "energy_above_hull_meV_per_atom": 66, "magnetic_order": "antiferromagnetic"}, "notes_on_the_results": {"notes": ["Every transition is moved up by 1.72 eV, which makes the least direct gap 3.10 eV, as in HSE06. The band gap in HSE06 is 3.03 eV, and without phonons nothing is absorbed between the two.", "The transition across r²SCAN's least direct gap is weak: its Kane energy 2|p|²/m is 0.05 eV, as a mean over polarisations. No transition at that point up to 3.0 eV higher has a mean Kane energy of 1 eV. But absorption is strong just above that gap, so the transition across the least direct gap doesn't describe the edge.", "Some polarisation reaches 1 per μm at 3.10 eV, but from 3.19 to 3.86 eV none does, and only at 4.21 eV do they all. The first polarisation lies at 37° from b and the last at 38° from b, 63° apart. In between, the strongest absorption falls back to 0.00 per μm, at 3.29 eV.", "Up to 10 eV, the mean ε₂, smoothed by 0.1 eV, has peaks of 1.0 at 4.8 eV and 1.1 at 5.7 eV.", "Sunlight (AM1.5G) offers 1.7 mA/cm² above the band gap of 3.03 eV, of which a film 500 nm thick on a mirror, with no reflection at its front, absorbs 0.3 by direct transitions. With only the radiative loss of a perfect absorber with that gap, a film's efficiency would be 0.6%. That is as uncertain as the absorption near the edge.", "The shift exceeds the gap that it corrects, so the strength of the absorption near the edge is uncertain. Where that absorption is strong, the index is uncertain too, even at long wavelengths. In a magnet one shift for all transitions is crude, and those within an ion's own shell, which colour many such crystals, are missing.", "A weaker band lies below the main absorption, and the onset at 1 per μm may be either's.", "The remaining notes are on the crystal's structure and ground state.", "Without a U, the gap in r²SCAN of a compound with moments on an open d shell can be several times too narrow."]}, "run_times": {"this_property": ["HSE06 single point with band energies (24 atoms, 20 k-points, bands at 8 k-points, spin-polarised): 2.5 min on 16 vCPUs (Intel Xeon).", "r²SCAN single point with independent-particle optics (24 atoms, 108 k-points, 212 bands, k·p interpolation between the k-points, spin-polarised): 6.8 min on 16 vCPUs (Intel Xeon).", "r²SCAN single point with independent-particle optics (24 atoms, 108 k-points, 1 k-point for the optics, 42 empty bands, spin-polarised): 61 s on 16 vCPUs (AMD EPYC).", "Together these used 2.7 vCPU-hours."]}}